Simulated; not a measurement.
{"formula": "C19H11Br2NO", "space_group": "P-1", "property": "Bader charges", "method": {"name": "r²SCAN+rVV10, with Bader's analysis of the density", "program": "our DFT code", "known_error": "In our tests on over 100 crystals, our DFT code's and VASP's mean charges of an element differed by 0.01 e in the median, and by about 0.3 e at most, in perchlorates, where our DFT code's match a calculation with all the electrons."}, "notes": ["Sites are numbered by element in the order of the structure's list, and are given only where an element's atoms differ by 0.05 e or more.", "A Bader charge is not an oxidation state: in a salt it's usually smaller, and in an alloy it also counts how the atoms share the space.", "Our own script averages the atoms' charges, and gives any maximum of the density on a bond between two like atoms of a non-metal or metalloid to those atoms.", "The remaining notes are on the crystal's structure and ground state.", "In a crystal of molecules, the gap in r²SCAN+rVV10 was typically 35 to 45% narrower than by G₀W₀ in our tests."], "values": {"mean_charges_e": {"C": 0.1, "H": 0.07, "O": -1.19, "N": -1.31, "Br": -0.1}, "charges_of_unlike_sites_e": {"C1": -0.02, "C2": -0.03, "C3": -0.05, "C4": -0.11, "C5": 0.03, "C6": 0.02, "C7": 0.04, "C8": 0.01, "C9": 0.02, "C10": -0.03, "C11": 0.02, "C12": 0.34, "C13": -0.11, "C14": 0.33, "C15": 0.02, "C16": -0.04, "C17": 0.02, "C18": 1.45, "C19": -0.03}, "mean_basin_volumes_Å3": {"C": 10.3, "H": 6.7, "O": 18.1, "N": 11.7, "Br": 36.1}}, "structure": {"cell": {"a": 7.155, "b": 11.103, "c": 11.31, "alpha": 61.5, "beta": 78.64, "gamma": 72.29}, "sites": [["C", "2i", 0.016, 0.2707, 0.1001], ["C", "2i", 0.0799, 0.3475, 0.9679], ["C", "2i", 0.1314, 0.23, 0.2049], ["C", "2i", 0.2194, 0.7505, 0.2931], ["C", "2i", 0.2232, 0.61, 0.3386], ["C", "2i", 0.235, 0.8044, 0.3787], ["C", "2i", 0.2482, 0.2701, 0.5214], ["C", "2i", 0.244, 0.5215, 0.4757], ["C", "2i", 0.2549, 0.3732, 0.5559], ["C", "2i", 0.2585, 0.3855, 0.9402], ["C", "2i", 0.2575, 0.716, 0.5151], ["C", "2i", 0.2624, 0.5745, 0.5624], ["C", "2i", 0.2721, 0.1334, 0.6229], ["C", "2i", 0.2795, 0.3393, 0.6899], ["C", "2i", 0.3085, 0.0969, 0.754], ["C", "2i", 0.3099, 0.2672, 0.1778], ["C", "2i", 0.3118, 0.2001, 0.7892], ["C", "2i", 0.3226, 0.479, 0.8021], ["C", "2i", 0.3723, 0.3465, 0.0458], ["H", "2i", -0.0097, 0.3797, 0.886], ["H", "2i", 0.082, 0.169, 0.3083], ["H", "2i", 0.1239, 0.7569, 0.8781], ["H", "2i", 0.2144, 0.5692, 0.2705], ["H", "2i", 0.2241, 0.2965, 0.4194], ["H", "2i", 0.2332, 0.9149, 0.3381], ["H", "2i", 0.277, 0.7543, 0.5822], ["H", "2i", 0.3335, -0.0126, 0.8289], ["H", "2i", 0.34, 0.1699, 0.8913], ["H", "2i", 0.4012, 0.2349, 0.2588], ["H", "2i", 0.5089, 0.3784, 0.0239], ["O", "2i", 0.4026, 0.5708, 0.7802], ["N", "2i", 0.2796, 0.4643, 0.6945], ["Br", "2i", 0.1947, 0.8753, 0.1065], ["Br", "2i", 0.2498, 0.9898, 0.5843]], "relaxed_in": "r²SCAN+rVV10", "starting_structure": "a measured one from the Crystallography Open Database"}, "ground_state": {"method": "r²SCAN+rVV10", "program": "our DFT code", "energy_above_hull_meV_per_atom": 252, "magnetic_order": "none"}, "notes_on_the_results": {"notes": ["The remaining notes are on the crystal's structure and ground state.", "Its volume ends 6% smaller than in the measured structure from which it began. The calculation leaves out thermal and zero-point expansion."]}, "run_times": {"this_property": ["Our DFT code, r²SCAN+rVV10 single point with Bader charges (68 atoms, 60 k-points): 42 s on 16 vCPUs (AMD EPYC)."]}}